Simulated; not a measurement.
{"formula": "Zr3FeCo8", "space_group": "R3m", "property": "magnetic ground state among collinear orders", "method": {"name": "r²SCAN", "program": "dft", "known_error": "On metals of V to Ni other than oxides and halides in our tests, it told rightly whether a magnet has a net moment or is an antiferromagnet in 82 of 96, made strong magnets' net moments 14% too large on average, and gave moments to 13 of 22 that have no magnetic order. Its competing phases and elements may have used any of our builds. Put on one zero, their energies agreed within 0.13 meV per atom in nine of ten, but about one magnetic run in fifty ended in another state."}, "notes": ["The moments are spins alone, and a site's is that within a sphere whose radius is about 0.4 of its atom's shortest bond.", "A label such as Zr1 counts that element's sites, in the structure's order.", "Moments that are too large can reverse the polarisation's sign, as they do in iron.", "r²SCAN puts the magnetic metals Cr, Fe and Co too low in energy beside many of their compounds, so one that has been made can seem unstable, most of all where that element is among its competing phases.", "In our tests r²SCAN made most magnetic metals' net moments too large, a few by over half. A weak moment can be several times too large, and even a large one may not be real."], "caution": "Some of these results are doubtful; see the notes after them.", "structure": {"cell": {"a": 4.836, "c": 23.772}, "sites": [["Zr", "3a", 0, 0, 0], ["Zr", "3a", 0, 0, 0.1279], ["Zr", "3a", 0, 0, 0.5112], ["Fe", "3a", 0, 0, 0.6317], ["Co", "3a", 0, 0, 0.3164], ["Co", "3a", 0, 0, 0.8161], ["Co", "9b", 0.1674, 0.8326, 0.3989], ["Co", "9b", 0.1659, 0.8341, 0.9011]], "relaxed_in": "r²SCAN", "starting_structure": "a calculated one, made by putting other elements into a structure from the Materials Project or the Crystallography Open Database and relaxing it with the learned potential PET-OMat"}, "values": {"magnetic_order": "ferromagnetic", "kind_of_order_is_decided_in_this_method": true, "net_moment_μB_per_formula_unit": 12.7, "magnetisation_T": 0.92, "site_moments_μB": {"Zr1": -0.36, "Zr2": -0.36, "Zr3": -0.38, "Fe": 3.15, "Co1": 1.72, "Co2": 1.43, "Co3": 1.52, "Co4": 1.58}, "spin_polarisation_at_fermi_level_percent": -22, "list_of_orders": [{"order": "parallel spins", "energy_meV_per_magnetic_atom": 0}, {"order": "spins opposed in none of the Co1–Co4 pairs at 2.40 Å, none of the Co1–Co3 pairs at 2.41 Å, all of the Co2–Co3 pairs at 2.43 Å, none of the Co2–Co4 pairs at 2.45 Å and none of the Co3–Fe pairs at 2.76 Å", "energy_meV_per_magnetic_atom": 27}, {"order": "spins opposed in none of the Co1–Co4 pairs at 2.40 Å, none of the Co1–Co3 pairs at 2.41 Å, none of the Co2–Co3 pairs at 2.43 Å, all of the Co2–Co4 pairs at 2.45 Å and none of the Co3–Fe pairs at 2.76 Å", "energy_meV_per_magnetic_atom": 32}, {"order": "spins opposed in all of the Co1–Co4 pairs at 2.40 Å, none of the Co1–Co3 pairs at 2.41 Å, none of the Co2–Co3 pairs at 2.43 Å, none of the Co2–Co4 pairs at 2.45 Å and none of the Co3–Fe pairs at 2.76 Å", "energy_meV_per_magnetic_atom": 76}, {"order": "Co opposed to Fe (spins opposed in none of the Co1–Co4 pairs at 2.40 Å, none of the Co1–Co3 pairs at 2.41 Å, none of the Co2–Co3 pairs at 2.43 Å, none of the Co2–Co4 pairs at 2.45 Å and all of the Co3–Fe pairs at 2.76 Å)", "energy_meV_per_magnetic_atom": 126}]}, "ground_state": {"method": "r²SCAN", "program": "dft", "energy_above_hull_meV_per_atom": 53}, "notes_on_the_results": {"notes": ["By their coarse meshes of k-points, the list's energies can be several meV off.", "The polarisation is averaged over about 0.1 eV, and is negative since it favours the minority spin.", "The opposed moments on Zr are too small to count in the order's name, and over 0.5 μB they would make it ferrimagnetic.", "This is the lowest state found from 34 collinear starts. The list's distances and energies, per Fe or Co atom, are from rougher runs with fewer k-points, on the structure relaxed from parallel spins. With the two compared states relaxed and with the full k-points, the best other state lies 24 meV per Fe or Co atom higher. The list leaves out further states, from +65 up."]}}